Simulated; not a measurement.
{"formula": "Rh2IrPt", "space_group": "P4/mmm", "property": "optical response and colour of a metal", "method": {"name": "r²SCAN", "program": "dft", "known_error": "In our tests on 21 metals, its reflectance near 633 nm missed the measured one by 4 percentage points in the median, but by 19 to 28 in copper, TiN and AuAl₂, and in an earlier test by 38 in VN."}, "notes": ["The spectrum is that of independent particles, without local fields or spin–orbit coupling. The free electrons' damping isn't calculated, but taken as 0.1 eV. The transitions between bands are smeared by 0.1 eV, and their lifetimes, which would smooth peaks and dips, are left out.", "A reflectance is a flat surface's at normal incidence, and the colour is that of its mirror reflection in daylight. They and ε are means over polarisations. The film is free-standing and has that mean ε, and the sunlight is AM1.5G. The sphere is far smaller than the wavelength, and a value for a range is a mean over photon energy.", "The lowest plasmon is taken as the first energy at which ε₁ rises through zero with an ε₂ under 2, or under 5 if that zero is sharp."], "structure": {"cell": {"a": 2.713, "c": 7.73}, "sites": [["Rh", "2g", 0, 0, 0.2405], ["Ir", "1c", 0.5, 0.5, 0], ["Pt", "1d", 0.5, 0.5, 0.5]], "relaxed_in": "r²SCAN", "starting_structure": "a calculated one from the Alexandria database"}, "values": {"unscreened_plasma_energy_of_free_electrons_eV": 7.75, "least_unscreened_plasma_energy_over_polarisations_eV": 6.77, "polarisation_of_plasmon_and_onset": "across c", "lowest_plasmon_eV": null, "interband_onset_eV": null, "reflectance_percent": {"450 nm": 76, "550 nm": 80, "633 nm": 80, "650 nm": 80}, "permittivity_at_633_nm": {"ε1": -33, "ε2": 32}, "interband_ε2": {"0.5 eV": 264, "0.75 eV": 133, "1 eV": 72, "1.25 eV": 49, "1.5 eV": 42, "2 eV": 30, "3 eV": 15, "5 eV": 4.1}, "plasmonic_quality_−ε1/ε2_at_633_nm": 1.0, "colour_CIELAB": {"L*": 91, "a*": -1, "b*": 2, "C*": 2}, "sunlight_absorbed_by_an_opaque_piece_percent": 17, "daylight_through_a_10_nm_film_percent": 11, "width_of_hyperbolic_range_eV": 0.0, "absorption_of_a_small_sphere_in_water_um2_per_um3": {"400 to 700 nm": 7.1, "700 to 1350 nm": 1.4}, "mean_interband_ε2_from_800_to_2500_nm": 96}, "ground_state": {"method": "r²SCAN", "program": "dft", "energy_above_hull_meV_per_atom": 0, "magnetic_order": "none"}, "notes_on_the_results": {"notes": ["The free electrons' plasma energy is 7.75 eV (8.2 across c and 6.8 along c). The plasmon is given for light polarised across c, where the crystal conducts best. That polarisation's ε₁ first rises through zero at 8.76 eV, but with an ε₂ of 2.4 that is too damped to count as a plasmon. With such a loss a zero counts only if its width is under a fifth of its energy, and this one's width is 4.19 eV. That polarisation has no plasmon up to 24 eV.", "For light polarised across c, the ε₂ of the transitions between bands is already over 1 at 0.3 eV, the lowest energy that is looked at, so no onset is given.", "The absorption of a small sphere of it in water has no strong, clear peak between 0.5 and 5 eV, but rises to 86 μm² per μm³ by 5 eV. The sphere's plasmon needs ε₁ near −3.5 and a small ε₂."]}, "run_times": {"this_property": ["r²SCAN single point with independent-particle optics (4 atoms, 968 k-points, 484-point k-mesh for the optics, 76 bands, k·p interpolation between the k-points): 48 s on 4 vCPUs (AMD EPYC)."]}}